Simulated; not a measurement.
{"material": "Au(001) on MgF₂(100) (rutile structure)", "family": "metal films on oxides and halides", "design": {"metal": "Au(001)", "substrate": "MgF2(100)"}, "interface": "Au(001) on MgF₂(100) (rutile structure)", "metal_structure": "fcc", "model": "A clean film on a clean face, at 0 K. It is strained to a common cell with at least six of its atoms to a layer, and never to a smaller one or a multiple of that, even where the two lattices match, so it usually meets the face at many different sites. The work of adhesion is the work to part them, or twice the metal's surface energy if that is less. The contact angle follows from it by the Young–Dupré equation.", "method": "r²SCAN+rVV10 with PAW at 450 eV, in the DFT code. The learned potential PET-MAD searched for the face's reconstruction and the film's placing, and DFT relaxed the lowest that it found, with the ceramic's lower half held and the film's outer layers rigid. There is no dipole correction. Each material's crystal and surface energy, and an insulator's band edges, were calculated once beforehand, and aren't among this design's timed runs.", "check_against_measurements": {"summary": "The work of adhesion was compared with published wetting, mostly read at second hand (Harding 1970, Ogino 1973, Li 1992, Gladkikh 2015, and others). Nearly all is of liquid drops, whose works were divided by 0.78, the median ratio of the liquids' measured tensions to the calculated surface energies. On 46 pairs, changes were 0.73 J/m² off, against 0.84 for predicting none, but changes of substrate alone were no better than predicting none, and Fe, Co and Ni on silica came out about 1 J/m² too low. So the least change is supported only for a change of metal. A single contact angle, fitted to all pairs, does better, at 0.60. Pairs that reacted in the laboratory were left out, though some are allowed here, such as Ti on MgO. The angle was not scored, and the height and the barrier are unchecked. Three pairs that were found later, on Y₂O₃ and BaTiO₃, were missed by 0.4 to 0.6 J/m², and leave those figures nearly as they are. Only 16 of the listed crystals were compared, so the rest are unchecked, as are films of Sb, Bi and compounds.", "properties": {"work of adhesion": {"bar": "missed, with an error in a change of 0.73 J/m² where at most 0.45 was allowed, and 73% of signs right where 80% were needed", "least_change_taken_as_resolved": "0.8 J/m²"}}, "failed": {"a work of adhesion's change between two substrates": "an error in a change of 0.68 J/m², against a bar of 0.45 and 0.60 for predicting no change"}}, "work_of_adhesion_J_per_m2": 0.32, "work_to_part_J_per_m2": 0.32, "work_to_part_before_sides_relax_J_per_m2": 0.33, "work_to_part_by_PET_MAD_J_per_m2": 0.07, "given_back_as_sides_relax_J_per_m2": {"film": 0.0, "ceramic": 0.01}, "contact_angle_degrees": 141, "metal_surface_energy_J_per_m2": 1.39, "ceramic_surface_energy_mean_of_both_faces_J_per_m2": 1.01, "first_layer_above_highest_ceramic_atom_angstrom": 2.75, "first_layer_to_nearest_ceramic_atom": {"Au–F": {"least_angstrom": 2.87, "mean_angstrom": 3.17, "film_atoms": 10, "film_atoms_near_the_least": 7, "near_means_within_angstrom": 0.35}, "Au–Mg": {"least_angstrom": 3.72, "mean_angstrom": 3.98, "film_atoms": 10, "film_atoms_near_the_least": 7, "near_means_within_angstrom": 0.35}}, "in_the_top_angstrom_of_a_cell_of_the_bare_face": "1 F and 1 Mg", "area_angstrom2": 83.9, "film_principal_strains": [0.0044, -0.0059], "angle_as_laid_between_film_shortest_in_plane_bond_and_face_shortest_repeat_degrees": 18.6, "k_mesh": [3, 3, 1], "electron_barrier_with_HSE06_edges_eV": 3.18, "ceramic_HSE06_gap_on_its_mesh_eV": 9.54, "barrier_range_over_the_middle_atoms_eV": 0.06, "barrier_definition": "The bulk's HSE06 conduction edge, lined up on the electrostatic potential at the slab's middle atoms, less the slab's r²SCAN+rVV10 Fermi level. The range is the span of those atoms' line-ups. That span is between single sites of a thin, relaxed slab, and isn't the mean's error. In 173 test designs the innermost atoms alone moved the mean by at most about 0.25 eV.", "bulk_HSE06_and_r2SCAN_edges_seconds_on_16_CPUs": 7, "structure_relaxed_by_PET_MAD": {"cell_angstrom": [[0.0, 9.115, 0.0], [-9.209, 0.0, 0.0], [0.0, 0.0, 28.85]], "elements": ["F", "F", "F", "F", "F", "F", "Mg", "Mg", "Mg", "Mg", "Mg", "Mg", "F", "F", "F", "F", "F", "F", "F", "F", "F", "F", "F", "F", "Mg", "Mg", "Mg", "Mg", "Mg", "Mg", "F", "F", "F", "F", "F", "F", "F", "F", "F", "F", "F", "F", "Mg", "Mg", "Mg", "Mg", "Mg", "Mg", "F", "F", "F", "F", "F", "F", "F", "F", "F", "F", "F", "F", "Mg", "Mg", "Mg", "Mg", "Mg", "Mg", "F", "F", "F", "F", "F", "F", "Au", "Au", "Au", "Au", "Au", "Au", "Au", "Au", "Au", "Au", "Au", "Au", "Au", "Au", "Au", "Au", "Au", "Au", "Au", "Au", "Au", "Au", "Au", "Au", "Au", "Au", "Au", "Au", "Au", "Au", "Au", "Au", "Au", "Au", "Au", "Au", "Au", "Au", "Au", "Au"], "positions_angstrom": [[-2.977, 9.112, 5.5], [-7.582, 9.112, 5.5], [-2.977, 3.035, 5.5], [-7.582, 3.035, 5.5], [-2.977, 6.073, 5.5], [-7.582, 6.073, 5.5], [-2.367, 1.516, 6.459], [-6.971, 1.516, 6.459], [-2.367, 4.554, 6.459], [-6.971, 4.554, 6.459], [-2.367, 7.593, 6.459], [-6.971, 7.593, 6.459], [-1.298, 9.113, 7.314], [-5.902, 9.113, 7.314], [-1.298, 3.036, 7.314], [-5.902, 3.036, 7.314], [-1.298, 6.074, 7.314], [-5.902, 6.074, 7.314], [-3.661, 1.518, 7.907], [-8.266, 1.518, 7.907], [-3.661, 4.556, 7.907], [-8.266, 4.556, 7.907], [-3.661, 7.594, 7.907], [-8.266, 7.594, 7.907], [-9.207, 9.114, 8.783], [-4.603, 9.114, 8.783], [-9.207, 3.037, 8.783], [-4.603, 3.037, 8.783], [-9.207, 6.076, 8.783], [-4.603, 6.076, 8.783], [-0.908, 1.519, 9.692], [-5.513, 1.519, 9.692], [-0.908, 4.557, 9.692], [-5.513, 4.557, 9.692], [-0.908, 7.596, 9.692], [-5.513, 7.596, 9.692], [-3.23, -0.003, 10.232], [-7.832, 0.003, 10.233], [-3.23, 3.039, 10.232], [-7.833, 3.039, 10.235], [-3.231, 6.076, 10.234], [-7.832, 6.077, 10.232], [-2.287, 1.52, 11.094], [-6.891, 1.521, 11.1], [-2.288, 4.559, 11.098], [-6.89, 4.559, 11.099], [-2.287, 7.596, 11.1], [-6.892, 7.596, 11.098], [-1.331, 9.117, 11.981], [-5.936, 9.113, 11.983], [-1.33, 3.039, 11.976], [-5.933, 3.038, 11.985], [-1.329, 6.078, 11.977], [-5.934, 6.075, 11.99], [-3.569, 1.51, 12.599], [-8.166, 1.532, 12.619], [-3.561, 4.55, 12.619], [-8.169, 4.569, 12.61], [-3.56, 7.583, 12.62], [-8.177, 7.609, 12.604], [-0.035, 9.137, 13.428], [-4.635, 9.097, 13.421], [-0.038, 3.056, 13.426], [-4.628, 3.024, 13.422], [-0.034, 6.095, 13.421], [-4.635, 6.062, 13.439], [-0.704, 1.539, 14.387], [-5.26, 1.502, 14.404], [-0.691, 4.578, 14.389], [-5.272, 4.534, 14.411], [-0.677, 7.616, 14.399], [-5.283, 7.582, 14.403], [-12.082, 13.77, 17.108], [-11.162, 11.047, 17.12], [-10.241, 8.293, 17.135], [-9.3, 14.66, 17.137], [-14.851, 12.868, 17.143], [-13.909, 10.114, 17.131], [-12.994, 7.373, 17.094], [-8.382, 11.93, 17.116], [-16.692, 9.212, 17.109], [-15.782, 15.606, 17.123], [-11.165, 15.585, 19.192], [-10.24, 12.85, 19.198], [-9.322, 10.118, 19.194], [-8.401, 7.387, 19.197], [-13.922, 14.685, 19.192], [-13.0, 11.948, 19.193], [-12.084, 9.206, 19.184], [-16.685, 13.765, 19.2], [-15.761, 11.029, 19.195], [-14.84, 8.298, 19.191], [-12.084, 13.769, 21.3], [-11.163, 11.034, 21.3], [-10.242, 8.3, 21.3], [-9.322, 14.68, 21.3], [-14.847, 12.857, 21.3], [-13.926, 10.123, 21.3], [-13.005, 7.388, 21.3], [-8.401, 11.946, 21.3], [-16.688, 9.212, 21.3], [-15.768, 15.592, 21.3], [-11.163, 15.592, 23.35], [-10.242, 12.857, 23.35], [-9.322, 10.123, 23.35], [-8.401, 7.389, 23.35], [-13.926, 14.68, 23.35], [-13.005, 11.946, 23.35], [-12.084, 9.212, 23.35], [-16.688, 13.769, 23.35], [-15.768, 11.034, 23.35], [-14.847, 8.3, 23.35]]}, "structure_relaxed_by_DFT": {"cell_angstrom": [[0.0, 9.115, 0.0], [-9.209, 0.0, 0.0], [0.0, 0.0, 28.85]], "elements": ["F", "F", "F", "F", "F", "F", "Mg", "Mg", "Mg", "Mg", "Mg", "Mg", "F", "F", "F", "F", "F", "F", "F", "F", "F", "F", "F", "F", "Mg", "Mg", "Mg", "Mg", "Mg", "Mg", "F", "F", "F", "F", "F", "F", "F", "F", "F", "F", "F", "F", "Mg", "Mg", "Mg", "Mg", "Mg", "Mg", "F", "F", "F", "F", "F", "F", "F", "F", "F", "F", "F", "F", "Mg", "Mg", "Mg", "Mg", "Mg", "Mg", "F", "F", "F", "F", "F", "F", "Au", "Au", "Au", "Au", "Au", "Au", "Au", "Au", "Au", "Au", "Au", "Au", "Au", "Au", "Au", "Au", "Au", "Au", "Au", "Au", "Au", "Au", "Au", "Au", "Au", "Au", "Au", "Au", "Au", "Au", "Au", "Au", "Au", "Au", "Au", "Au", "Au", "Au", "Au", "Au"], "positions_angstrom": [[-2.977, 9.112, 5.5], [-7.582, 9.112, 5.5], [-2.977, 3.035, 5.5], [-7.582, 3.035, 5.5], [-2.977, 6.073, 5.5], [-7.582, 6.073, 5.5], [-2.367, 1.516, 6.459], [-6.971, 1.516, 6.459], [-2.367, 4.554, 6.459], [-6.971, 4.554, 6.459], [-2.367, 7.593, 6.459], [-6.971, 7.593, 6.459], [-1.298, 9.113, 7.314], [-5.902, 9.113, 7.314], [-1.298, 3.036, 7.314], [-5.902, 3.036, 7.314], [-1.298, 6.074, 7.314], [-5.902, 6.074, 7.314], [-3.661, 1.518, 7.907], [-8.266, 1.518, 7.907], [-3.661, 4.556, 7.907], [-8.266, 4.556, 7.907], [-3.661, 7.594, 7.907], [-8.266, 7.594, 7.907], [-9.207, 9.114, 8.783], [-4.603, 9.114, 8.783], [-9.207, 3.037, 8.783], [-4.603, 3.037, 8.783], [-9.207, 6.076, 8.783], [-4.603, 6.076, 8.783], [-0.908, 1.519, 9.692], [-5.513, 1.519, 9.692], [-0.908, 4.557, 9.692], [-5.513, 4.557, 9.692], [-0.908, 7.596, 9.692], [-5.513, 7.596, 9.692], [-3.223, -0.001, 10.22], [-7.828, -0.003, 10.222], [-3.222, 3.036, 10.221], [-7.828, 3.036, 10.222], [-3.223, 6.075, 10.219], [-7.828, 6.074, 10.223], [-2.286, 1.517, 11.118], [-6.896, 1.516, 11.118], [-2.288, 4.556, 11.116], [-6.894, 4.554, 11.12], [-2.289, 7.594, 11.116], [-6.892, 7.592, 11.119], [-1.324, 9.111, 11.964], [-5.932, 9.112, 11.968], [-1.325, 3.038, 11.966], [-5.931, 3.033, 11.966], [-1.326, 6.075, 11.963], [-5.93, 6.071, 11.971], [-3.57, 1.512, 12.612], [-8.176, 1.518, 12.621], [-3.573, 4.553, 12.61], [-8.174, 4.553, 12.621], [-3.572, 7.59, 12.613], [-8.175, 7.593, 12.618], [-0.048, 9.115, 13.444], [-4.653, 9.104, 13.441], [-0.055, 3.036, 13.453], [-4.648, 3.03, 13.434], [-0.051, 6.074, 13.44], [-4.65, 6.068, 13.449], [-0.761, 1.514, 14.35], [-5.333, 1.513, 14.36], [-0.754, 4.561, 14.351], [-5.335, 4.543, 14.363], [-0.746, 7.594, 14.354], [-5.342, 7.587, 14.36], [-12.09, 13.769, 17.102], [-11.171, 11.045, 17.103], [-10.25, 8.299, 17.117], [-9.312, 14.663, 17.121], [-14.857, 12.855, 17.122], [-13.918, 10.103, 17.118], [-13.001, 7.372, 17.101], [-8.39, 11.935, 17.104], [-16.701, 9.214, 17.096], [-15.791, 15.601, 17.109], [-11.162, 15.582, 19.149], [-10.244, 12.848, 19.15], [-9.327, 10.12, 19.146], [-8.407, 7.388, 19.15], [-13.932, 14.681, 19.145], [-13.008, 11.945, 19.145], [-12.084, 9.206, 19.146], [-16.687, 13.764, 19.155], [-15.764, 11.026, 19.15], [-14.849, 8.295, 19.146], [-12.083, 13.766, 21.219], [-11.162, 11.032, 21.219], [-10.242, 8.297, 21.219], [-9.321, 14.677, 21.219], [-14.846, 12.854, 21.219], [-13.925, 10.12, 21.219], [-13.004, 7.386, 21.219], [-8.4, 11.943, 21.219], [-16.688, 9.209, 21.219], [-15.767, 15.589, 21.219], [-11.162, 15.589, 23.269], [-10.242, 12.854, 23.269], [-9.321, 10.12, 23.269], [-8.4, 7.386, 23.269], [-13.925, 14.677, 23.269], [-13.004, 11.943, 23.269], [-12.083, 9.209, 23.269], [-16.688, 13.766, 23.269], [-15.767, 11.032, 23.269], [-14.846, 8.297, 23.269]]}, "run_times": ["search of a film's placings with PET-MAD (112 atoms): 56 s on 16 vCPUs (AMD EPYC).", "r²SCAN+rVV10 relaxation of a slab, 5 runs (40 to 112 atoms): 54 to 413 s each on 16 vCPUs (Intel Xeon).", "r²SCAN+rVV10 levels of a slab (112 atoms): 91 s on 16 vCPUs (Intel Xeon)."]}